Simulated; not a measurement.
{"formula": "Sr3AuZn3", "space_group": "C2/m", "property": "Mössbauer parameters", "of": {"nucleus": "197Au"}, "method": {"name": "r²SCAN", "program": "dft", "known_error": "Those of linear gold(I) were 11 to 38% too small, and those of square-planar gold(III) up to 1.9 mm/s off, most of all where the measured one is near zero."}, "notes": ["Spin–orbit coupling is left out, which can move the gradients at and beside Au. In our tests it moved some heavy elements' by next to nothing, and Bi's in Bi₂Se₃ by over half.", "The line was fitted to shifts from −1.47 to +2.45 mm/s, so one outside that range may be further off."], "structure": {"cell": {"a": 11.672, "b": 4.51, "c": 16.116, "beta": 109.71}, "sites": [["Sr", "4i", 0.0418, 0, 0.2703], ["Sr", "4i", 0.1777, 0, 0.5758], ["Sr", "4i", 0.3177, 0, 0.9002], ["Au", "4i", 0.3991, 0, 0.1247], ["Zn", "4i", 0.0527, 0, 0.9424], ["Zn", "4i", 0.3381, 0, 0.2701], ["Zn", "4i", 0.4792, 0, 0.5771]], "relaxed_in": "r²SCAN", "starting_structure": "a calculated one from the Alexandria database"}, "values": {"sites": {"Au": {"isomer_shift_mm_per_s": null, "quadrupole_splitting_mm_per_s": 2.54, "Vzz_1e21_V_per_m2": 23.8, "asymmetry": 0.15, "Vzz_axis": "at 89° to its shortest bond (to Zn)"}}}, "ground_state": {"method": "r²SCAN", "program": "dft", "energy_above_hull_meV_per_atom": 30, "magnetic_order": "none"}, "notes_on_the_results": {"notes": ["The parameters are for atoms at rest. Velocities are for the γ ray of 77.3 keV. The splitting has the sign of eQVzz, for the ground level's tabulated quadrupole moment Q of +547 mb (Stone, IAEA, INDC(NDS)-0833, 2021).", "At Au the isomer shift comes out as +5.79 mm/s.", "By Löwdin's projections in the DFT code, Au's d orbitals hold 9.72 electrons, and dxy + dx²−y² − (dxz + dyz)/2 − dz² is −0.01, with z along the axis of Vzz. These counts move charge from anions to cations, so they compare only between sites with like neighbours, and to about 0.03 electron. A positive imbalance makes Vzz more positive, but uneven p orbitals, which aren't counted, often outweigh it.", "The isomer shift is against a source in Pt, from the density at the nucleus by a straight line that is fitted to the measured shifts of 12 sites. It misses those by nearly a fifth of their range, so the shift isn't given as a value."]}, "run_times": {"this_property": ["r²SCAN single point with electric field gradients (14 atoms, 540 k-points): 37 s on 16 vCPUs (Intel Xeon).", "r²SCAN single point with electric field gradients on a coarser k-mesh as a check (14 atoms, 225 k-points): 92 s on 4 vCPUs (Intel Xeon).", "r²SCAN single point (14 atoms, 225 k-points): 33 s on 16 vCPUs (AMD EPYC).", "Together these used 25 vCPU-minutes."]}}